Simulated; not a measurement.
{"formula": "BaFe2F8", "space_group": "C2", "property": "magnetocrystalline anisotropy and orbital moments", "method": {"name": "r²SCAN with spin–orbit coupling, in the projected form, by second variation, without the spins' canting", "program": "dft", "known_error": "On insulators with first-row d³ or high-spin d⁵ ions in our tests, it missed the measured anisotropy by up to 0.35 meV per magnetic atom. On eight of those in the DFT code, second variation missed by up to 0.13 meV, which was half of that crystal's measured value, and gave the wrong sign for one with a tiny anisotropy. r²SCAN has no unique form for spins that can tilt. On 60 random magnets with small cells, in the DFT code but with older PAW data and coarser k-meshes, the spin–orbit part in its multicollinear form, which we trust less, differed from the projected form's by a median of 21%, and had the other sign for 6."}, "notes": ["These values belong to the calculated collinear order, which may well not be the real one, and another order would have others.", "The anisotropy is for 0 K, and includes the dipolar energy. We haven't tested the orbital moments against measurements.", "An element's sites are numbered as they come in the structure.", "The remaining notes are on the crystal's structure and ground state.", "In our tests on five chlorides and bromides, the gap in r²SCAN with a U was up to 1.5 eV too narrow. We have tested no fluoride, whose gap may be several eV too narrow.", "r²SCAN+U can choose the wrong magnetic order, or give one to a crystal that really has none."], "caution": "Some of these results are doubtful; see the notes after them.", "structure": {"cell": {"a": 13.879, "b": 4.686, "c": 4.757, "beta": 98.74}, "sites": [["Ba", "2a", 0, 0, 0], ["Fe", "4c", 0.1948, 0.6517, 0.7176], ["F", "4c", 0.0909, 0.4765, 0.8725], ["F", "4c", 0.099, 0.8903, 0.5159], ["F", "4c", 0.2017, 0.3788, 0.4191], ["F", "4c", 0.2039, 0.933, 0.0372]], "relaxed_in": "r²SCAN+U (U = 2.5 eV on Fe)", "starting_structure": "a guess, made by putting other elements into another crystal's structure, and relaxing or resizing it with learned potentials"}, "values": {"anisotropy_constant_MJ_per_m3": 0.0077, "anisotropy_energy_meV_per_magnetic_atom": 0.0037, "easy_axis": "b", "hard_axis": "[−0.79 0 1]", "direction_is_clear_of_the_known_error": false, "orbital_moments_μB": {"spins along b": {"Fe": 0.012}, "spins along [0.19 0 1]": {"Fe": 0.012}}}, "ground_state": {"method": "r²SCAN+U", "program": "dft", "energy_above_hull_meV_per_atom": 4, "magnetic_order": "antiferromagnetic"}, "notes_on_the_results": {"notes": ["In the calculated order, spins are opposed in all of the Fe–Fe pairs at 3.62 Å and in all at 3.72 Å. The real crystal's pattern can be another.", "Spin–orbit coupling is added to the collinear state by second variation. In r²SCAN the spin moments within atomic spheres are Fe ±3.96, F1 ±0.13, F2 ±0.14 μB. This calculation leaves out the U, so its moments and gap differ from the ground state's. Without spin–orbit coupling, and on a rough k-mesh, the gap is about 2.8 eV.", "The easiest direction comes out as b. Spins along [0.19 0 1] cost 0.0037 meV per magnetic atom more, and along [−0.79 0 1], the hardest, 0.0063. The barrier between the first two is K = 0.0077 MJ/m³, to within about 0.0008 from the k-points and their smearing. K is less than semilocal functionals usually miss by in an insulator, so which direction is easier isn't settled.", "In meV per magnetic atom, the energy along [0.19 0 1] less that along b is made of −0.0008 from spin–orbit coupling in second variation and +0.0044 from the dipolar fields between the atoms (without a sample's shape). Half the change in each element's spin–orbit energy is Ba −0.0005, Fe +0.0020, F −0.0022. That splits what two elements cause together equally between them, and would add up to the first part if second order were exact.", "Orbital moments are means over a site's atoms, projected on orthogonalised (Löwdin) atomic orbitals, in second variation, and positive where parallel to the atom's spin.", "The elements' parts nearly cancel, so second variation may be far off a self-consistent result.", "The dipolar part is summed over the spin density of the run without spin–orbit coupling. It leaves out each atom's field on itself, taking an atom to be all the points that lie nearest to it. With touching spheres as the atoms, it would be +0.0037 meV per magnetic atom, in place of +0.0044.", "In its projected form, r²SCAN sees the spin density only along the direction that is being tested, so a tilt of the spins away from that direction has no exchange field. Symmetry lets the spins cant when they lie along some of these directions. The projected form leaves out the energy of that canting, which can exceed the whole anisotropy, and reverse its sign. Second variation in the multicollinear form, which includes canting but can also give an ion a false anisotropy, above all one of spin ½, would make the whole energy along [0.19 0 1] less that along b +0.0070 meV per magnetic atom, in place of +0.0037, and [1 0 0.18] the easiest direction.", "The finest k-mesh has 480 points, with a smearing of 0.05 eV. The directions are compared by their free energies at that smearing. The PAW data and the cutoff, of 627 eV, are the defaults of the DFT code."]}, "run_times": {"this_property": ["r²SCAN single point (11 atoms, 60 k-points, spin-polarised): 34 s on 4 vCPUs (Intel Xeon).", "NumPy and SciPy, dipolar sum over the spin density: 10 s on 4 vCPUs (Intel Xeon).", "r²SCAN single point with force-theorem magnetic anisotropy, continued from the converged state, 2 runs (11 atoms, 60 k-points, 480-point k-mesh for the non-self-consistent bands, spin-polarised): 4.8 to 6.1 min each on 4 vCPUs (Intel Xeon).", "Together these used 47 vCPU-minutes."]}}